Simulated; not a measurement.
{"formula": "ZnP2", "space_group": "P4_32_12", "property": "a calculation that gave no result", "of": {"calculation": "a search for hops corrected by DFT", "settings": {"ion": "Zn", "by": "interstitial", "directions": 3}}, "method": {"name": "a search for hops corrected by DFT, for the crystal as relaxed in r²SCAN", "program": "UPET 0.3.1, and the DFT code"}, "notes": ["The remaining notes are on the crystal's structure and ground state.", "The gap in r²SCAN is typically 20 to 30% too narrow, by our tests."], "structure": {"cell": {"a": 5.059, "c": 18.432}, "sites": [["Zn", "8b", 0.1374, 0.3457, 0.1991], ["P", "8b", 0.0087, 0.0178, 0.374], ["P", "8b", 0.1808, 0.6967, 0.441]], "relaxed_in": "r²SCAN", "starting_structure": "a measured one from the Crystallography Open Database"}, "ground_state": {"method": "r²SCAN", "program": "dft", "energy_above_hull_meV_per_atom": 0, "magnetic_order": "none"}, "notes_on_the_results": {"notes": ["No barrier is given for interstitial Zn in all three directions, since DFT didn't settle the saddle in 10 steps from the learned potential's structure. The search ran in the learned potential PET-MAD, in a supercell of 96 atoms that repeats every 10.1 Å, with the crystal's lattice held. The interstitial is made by adding Zn²⁺, against a uniform background charge. As the potential relaxes it, without DFT, the interstitial can rest in several forms. Form A is at (0.29, 0.24, 0.49), with 4 P at 2.55 to 2.76 Å and 2 Zn at 2.49 to 2.52 Å. Form B, which is 0.08 eV higher, is at (0.16, 0.30, 0.03), with 5 P at 2.50 to 2.79 Å and 3 Zn at 2.47 to 2.85 Å. Form C, which is 0.21 eV higher, is at (0.46, 0.05, 0.19), with 5 P at 2.53 to 2.84 Å and 3 Zn at 2.52 to 2.83 Å. In r²SCAN, with the potential's correction for the cell's size, form A is the lowest, and form B is 0.19 eV higher. Energies are counted from the interstitial's lowest form, and the potential's values, with the same correction for the cell's size, are in brackets. Those values, all of the potential's other figures below and the lengths of the hops come from structures that the potential relaxed and DFT didn't. The interstitial's hop calculated in r²SCAN is one from form C to form C, of 4.59 Å, with its saddle at 1.35 eV (1.02). DFT's steps broke off before they had settled the saddle at 1.35 eV, so that energy is only the last step's, and is no result. The potential's own energies, on structures that it relaxed and DFT didn't, give 1.02 eV. Taken as they stand, DFT's give a path in all three directions at 1.35 eV, which includes +0.01 eV for the cell's size, from structures that the potential relaxed and DFT didn't. That figure comes from a run that broke down, so it is no result. The path also needs 2 other kinds of hop, with lower saddles, which only the potential calculated. As the potential relaxes it, form A has equivalent places 0.7 Å apart, which the search counts as one. No saddle was sought for the step between them, so if the path needs that step, the barrier may be higher. In the supercell the potential has 0.31 eV for the saddle that limits its own easiest path, and on the same structures, with no atom moved, a second potential, PET-OMat, has 0.30 eV."]}, "run_times": {"this_calculation": ["The learned potential PET-MAD, relaxations and nudged elastic bands for an interstitial's hops, then single points of the smaller cell in PET-OMat (97 atoms, at least 62 paths, minima and saddles relaxed again with 193 atoms): 82 min on 16 vCPUs (Intel Xeon).", "The learned potential PET-MAD, finite-difference Hessian to precondition DFT's steps, 3 runs (97 atoms): 74 s to 2.0 min each on 4 vCPUs, summing to 4.5 min.", "r²SCAN single point, 17 runs (97 atoms, 1 k-point, charged cell): 10 to 18 s each on 16 vCPUs (AMD EPYC), summing to 4.1 min.", "Together these used 23 vCPU-hours."]}}